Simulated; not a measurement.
{"step": "cyclo[CH(SiI3)CHCHCHCH]* → (Cp)* + SiI3*", "abbreviations": {"Cp": "cyclopentadienyl, C5H5"}, "face": "NiSi(010)", "about": "Part of a network of reactions for the thermal atomic layer deposition of NiSi on itself. The slab was cut from the crystal at rev-vdW-DF2's lattice (a = 5.156, b = 3.364, c = 5.600 Å), and is 6.7 Å thick, with its lowest 40% of atoms held and Ni and Si outermost. In rev-vdW-DF2 its surface energy is 16% above that of the lowest face that was tried, (111), at chemical potentials midway between those of the film's equilibria with its two neighbouring solids. In rev-vdW-DF2's tests of this slab with Cl, CO and an adatom, a finer k-mesh than the energies' moved an energy of adsorption by up to 0.01 eV (0.9%), a wider cell (where the site was the same) by 0.05 eV (3.9%), and more held layers by 0.03 eV (2.3%), where the percentages are of those energies' mean size. Large adsorbates in the wide cell also shift the top atoms sideways, by up to 0.5 Å, which those tests don't cover. ", "method": "Plane-wave PAW DFT in our DFT code. rev-vdW-DF2 made the structures and vibrations, from starts that learned potentials proposed, and r²SCAN+rVV10, optB88-vdW and RPBE are single points on those structures. optB88-vdW is close kin to rev-vdW-DF2, so their agreement shows little, and RPBE has no dispersion, so it binds large fragments too weakly. A star marks what is adsorbed. Each fragment is alone in its cell on a clean face, where a film that grows is crowded and rough. Energies are electronic, with no zero-point energy unless they say so. The slab is Ni40Si40, with its lowest 32 atoms held, in a cell of 1.16 nm² by 25 Å, with a dipole correction. Its k-mesh is 2×2 shifted for structures and 3×3 shifted for energies, which are extrapolated from a Gaussian smearing of 0.2 eV. Each energy had a search for lower electronic states. rev-vdW-DF2's also tested for a magnet, and the other methods have spin only where it found one. Wavenumbers are with the slab held still, so by the reduced mass the stretch of a bond to one of its atoms is too low, by up to about half where that atom is much the lighter. Reactants and products are each at their lowest found, and apart, from runs that aren't among those timed here. For a metal complex that any cycle doses, a whole silane, H2, O2, O3 and N2O, that is only among the forms in which it lands from the gas. Free molecules and solids were relaxed in rev-vdW-DF2 too, in cells and meshes of their own, and each method has one cutoff for them and the slab. Atoms count as bonded within 1.22 times the sum of their covalent radii plus 0.1 Å, and hollows of different stacking aren't told apart.", "search": "The learned potential PET-MAD began 18 scans and 40 guesses with the bonds half made, and refined the lowest, which it also tried at 24 other places. Another learned potential climbed from 32 copies of the lowest tops. DFT tried 3 of the lowest paths, and a lower one may exist. Moves between sites and conformers are taken to be faster than the step. One calculator jumped between all these structures, which is the likely cause of any warning on its trajectory's energy.", "known_errors": ["Against 15 barriers of small molecules on Ru, Rh, Ir and NiAl, derived from measurements (three are those of functionals that match molecular beams, one of them RPBE), the mean absolute error was 0.41 eV (46% of the mean size) in rev-vdW-DF2, 0.50 (55%) in r²SCAN+rVV10, 0.35 (39%) in optB88-vdW and 0.16 (18%) in RPBE. On average rev-vdW-DF2 put the 7 from the gas 0.56 eV (77%) too low, the 5 splittings on the surface 0.29 eV (31%) too low and the 3 recombinations 0.28 eV (22%) too high. In rev-vdW-DF2, 29 differences between them of over 0.2 eV (0.87 on average) were 58% off, and 86% had the right sign. So rev-vdW-DF2 missed our pass mark (0.2 eV and 25%, with differences under 50% off and 85% right in sign). RPBE met it. Trends between faces are barely tested. No measured case had a halogen, a precursor or a large ligand, or was on Mo or a silicide.", "A random 162 steps were searched again on PET-MAD alone, about three times as hard and from another seed. In rev-vdW-DF2 its top was over 0.1 eV lower (about 14% of a typical barrier) in 24, and that much higher in 11. Only 10 of the lower ones were converged saddles that lead to the products, and those were at most 0.5 eV lower.", "As a test of the program alone, VASP made r²SCAN+rVV10 single points on the same structures for 1099 steps of smaller fragments without spin. Its barriers differed from our DFT code's by a mean 0.004 eV (0.6% of their mean size), and by at most 0.03."], "outcome": "The top is a saddle that was converged on DFT's forces, with a negative curvature along its mode. DFT relaxations from its two sides gave the structures before and after it. Those could stop at 0.05 eV/Å, so either may be a shelf and no true minimum.", "top_above_the_reactants_eV": {"rev-vdW-DF2": 0.98, "r²SCAN+rVV10": 1.22, "optB88-vdW": 0.98, "RPBE": 1.13, "range": "0.24 eV, 22% of their mean size (0.24 eV without RPBE)"}, "top_above_the_free_molecule_eV": {"rev-vdW-DF2": -1.57, "r²SCAN+rVV10": -1.76, "optB88-vdW": -1.53, "RPBE": 0.47, "range": "2.23 eV, 167% of their mean size (0.23 eV without RPBE)", "signs": "differ, but only by RPBE's"}, "rates": {"about": "By transition-state theory, at kT/h over the highest in free energy of the top and the two sides, with no tunnelling, diffusion or count of equivalent paths. Where two fragments meet, a constant is per site, and is to be multiplied by both coverages. The adsorbate's atoms vibrate harmonically on a rigid slab, with imaginary modes and those under 50 cm⁻¹ raised to that, which understates the entropy of what is loosely bound.", "°C": [200, 300, 400], "forward": {"rev-vdW-DF2_zero_point_change_to_the_top_eV": -0.05, "rev-vdW-DF2_prefactor_over_the_top_at_300_°C_per_s": "2.0e+13", "log10_rate_constant_per_s": {"rev-vdW-DF2": [3.3, 5.1, 6.4], "r²SCAN+rVV10": [0.8, 3.1, 4.7], "optB88-vdW": [3.4, 5.2, 6.4], "RPBE": [1.8, 3.8, 5.3], "range": [2.6, 2.1, 1.7], "range_without_RPBE": [2.6, 2.1, 1.7]}}, "backward": {"rev-vdW-DF2_zero_point_change_to_the_top_eV": -0.03, "rev-vdW-DF2_prefactor_over_the_top_at_300_°C_per_s": "7.5e+12", "log10_rate_constant_per_s": {"rev-vdW-DF2": [-9.6, -5.6, -2.8], "r²SCAN+rVV10": [-11.8, -7.5, -4.4], "optB88-vdW": [-8.2, -4.5, -1.9], "RPBE": [-5.2, -2.0, 0.2], "range": [6.6, 5.5, 4.6], "range_without_RPBE": [3.6, 3.0, 2.5]}}, "from_the_gas": {"about": "Of an ideal gas that is trapped at every collision, and then either leaves or takes this step, on 15 sites a nm².", "collisions_per_site_and_s_at_10_Pa": [3700.0, 3400.0, 3100.0], "log10_chance_per_collision": {"rev-vdW-DF2": [0.0, 0.0, 0.0], "r²SCAN+rVV10": [0.0, 0.0, 0.0], "optB88-vdW": [0.0, 0.0, 0.0], "RPBE": [-11.9, -11.0, -10.3], "range": [11.9, 11.0, 10.3], "range_without_RPBE": [0.0, 0.0, 0.0]}}}, "in_rev-vdW-DF2": {"apart": {"cyclo[CH(SiI3)CHCHCHCH]*": "I to 1 Ni; C to 1 Ni (×2); C to 1 Si (×2)", "(Cp)*": "C to 1 Si (×3); C to 1 Ni (×2)", "SiI3*": "I to 1 Ni (×2); Si to 1 Si; I to 1 Ni and 2 Si"}, "along_the_path": {"before": {"eV_against_the_top_on_the_structures_mesh": -0.98, "parting_Si2–C5_Å": 1.89, "bonded": "I to 1 Ni; C to 1 Ni (×2); C to 1 Si (×2)"}, "top": {"eV_against_the_top_on_the_structures_mesh": 0.0, "parting_Si2–C5_Å": 2.63, "bonded": "I to 1 Ni (×2); C to 1 Ni (×2); C to 1 Si (×2)"}, "after": {"eV_against_the_top_on_the_structures_mesh": -0.98, "parting_Si2–C5_Å": 4.02, "bonded": "I to 2 Ni; I to 1 Ni; C to 1 Si (×3); C to 1 Ni (×2)"}}, "at_the_top": {"bonds_to_the_slab_Å": {"I1–Ni(s)": [2.66], "I4–Ni(s)": [2.73], "C7–Ni(s)": [2.2], "C9–Ni(s)": [2.16], "C11–Si(s)": [1.95], "C13–Si(s)": [1.98]}, "own_bonds_Å": {"I1–Si2": 2.68, "Si2–I3": 2.54, "Si2–I4": 2.75, "C5–C7": 1.42, "C7–C9": 1.41, "C9–C11": 1.51, "C5–C13": 1.48, "C11–C13": 1.55}, "bader_charge_e": -1.4, "bader_charges_e": {"I1": -0.31, "Si2": 0.8, "I3": -0.41, "I4": -0.32, "C5": -0.09, "C7": -0.09, "C9": -0.12, "C11": -0.56, "C13": -0.54}, "work_function_eV": {"clean": 5.01, "with_it": 4.82}, "d_band_centre_of_the_bonded_atoms_when_clean_eV": -1.77, "largest_move_of_a_slab_atom_Å": 0.43, "wavenumbers_cm-1": "66i 17 24 32 35 47 66 81 93 109 160 193 208 232 251 282 341 397 562 633 729 750 773 833 840 862 906 955 973 1013 1029 1050 1137 1195 1254 1335 1368 2904 2935 2995 3095 3110"}}, "notes": ["cyclo[CH(SiI3)CHCHCHCH]* is taken as it lands from the gas, with no full bond from its Si to the slab. A form with one may be much lower, and may be the one in which it lands on another face."], "run_times": ["a search for a fragment's poses with the learned potential PET-MAD (94 atoms): 966 s on 16 vCPUs (AMD EPYC).", "a search for a step's saddles with the learned potential PET-MAD (94 atoms): 2,542 s on 16 vCPUs (AMD EPYC).", "rev-vdW-DF2 search for a saddle and its ends in our DFT code, with the learned potential PET-MAD choosing the steps (94 atoms): 2,287 s on 16 vCPUs (Intel Xeon).", "rev-vdW-DF2 relaxation of a slab in our DFT code (80 atoms): 40 s on 16 vCPUs (Intel Xeon).", "rev-vdW-DF2 single point on a slab in our DFT code, with a search for lower electronic states, 3 runs (80 to 94 atoms): 38 to 584 s each on 16 vCPUs (Intel Xeon).", "r²SCAN+rVV10 single point on a slab in our DFT code, with a search for lower electronic states, 2 runs (80 to 94 atoms): 477 to 667 s each on 16 vCPUs (Intel Xeon).", "optB88-vdW single point on a slab in our DFT code, with a search for lower electronic states, 2 runs (80 to 94 atoms): 35 to 145 s each on 16 vCPUs (AMD EPYC, Intel Xeon).", "RPBE single point on a slab in our DFT code, with a search for lower electronic states, 2 runs (80 to 94 atoms): 28 to 97 s each on 16 vCPUs (AMD EPYC, Intel Xeon).", "searches for saddles and their ends with a learned potential, and not DFT (94 atoms): 25 s on one shared H100.", "rev-vdW-DF2 force constants of an adsorbate by finite differences in our DFT code, 3 runs (94 atoms): 488 to 648 s each on 16 vCPUs (AMD EPYC, Intel Xeon)."]}